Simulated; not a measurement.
{"formula": "Cr3C2", "space_group": "Pnma", "property": "a structure, formation energy and energy above competing phases from up to four learned potentials", "method": {"name": "a look by learned potentials, starting from the crystal as relaxed in r²SCAN", "program": "UPET 0.3.1; MACE 0.3.16; ASE 3.30", "run_in": "the learned potential PET-OMATPES", "as_run": ["Learned potentials relaxed the crystal again, with its symmetry kept, so the structure and all values here come from their relaxations and not from DFT's. They give no moments and no gap. This is PET-OMATPES's structure."], "in_general": "Up to four learned potentials, and not DFT, relax the crystal, its elements and its likeliest competing phases: PET-MAD 1.6 and PET-OMATPES, which learned r²SCAN, and PET-OMat and MACE-MPA-0, which learned PBE. The first that suits it gives the values. None has dispersion or tells magnetic orders apart. For nine in ten dense, nonmagnetic crystals, volume was within 1% of r²SCAN's, and energy above competing phases within 25 meV per atom. ASE relaxes each structure, and our own scripts compare their energies. A gas is taken as a solid, with a fixed correction to r²SCAN's gas in the potentials that learned that functional.", "caveats": ["In our tests against r²SCAN, PET-OMATPES's formation energies were typically 0.2 eV too low for each Cr (with a scatter of 0.15)."]}, "notes": ["potential | learned from | space group | volume (Å³ per atom) | formation energy (eV per atom) | height above the lowest mixture (meV per atom) | height above the formula's lowest other listed structure (meV per atom)", "In our tests against r²SCAN, PET-OMATPES's formation energies were typically 0.2 eV too low for each Cr (with a scatter of 0.15).", "Fixed settings of the potentials' relaxations of a crystal and its competing phases, unless a run says otherwise: BFGS moves the atoms and the cell together, in steps of up to 0.15 Å, until the forces are under 0.003 eV/Å or ten energies in a row lie within 0.04 meV per atom. It stops after 300 steps, or fewer in a cell of over 20 atoms, and has then settled only if its energy moved by under 2 meV per atom in the last fifth of those steps."], "structure": {"cell": {"a": 5.544, "b": 2.795, "c": 11.504}, "sites": [["Cr", "4c", 0.0233, 0.25, 0.0971], ["Cr", "4c", 0.181, 0.25, 0.7269], ["Cr", "4c", 0.3674, 0.25, 0.9303], ["C", "4c", 0.0982, 0.25, 0.294], ["C", "4c", 0.2338, 0.25, 0.5461]], "relaxed_in": "r²SCAN", "starting_structure": "a measured one from the Crystallography Open Database"}, "values": {"volume_in_a_learned_potential_at_its_own_relaxed_structure_in_Å³_per_atom": 8.64, "formation_energy_in_a_learned_potential_at_its_own_relaxed_structures_in_eV_per_atom": -0.13, "energy_above_competing_phases_in_a_learned_potential_at_its_own_relaxed_structures_in_meV_per_atom": -42}, "notes_on_the_results": {"notes": ["Learned potentials relaxed the crystal again, with its symmetry kept, so the structure and all values here come from their relaxations and not from DFT's. They give no moments and no gap. This is PET-OMATPES's structure.", "Relaxed Cr₃C₂: space group Pnma, 20 atoms in the primitive cell, 8.64 Å³ per atom, 6.92 g/cm³", "{\"group\": \"Pnma\", \"cell\": {\"a\": 5.466, \"b\": 2.778, \"c\": 11.379}, \"sites\": [[\"Cr\", \"4c\", 0.0134, 0.25, 0.0962], [\"Cr\", \"4c\", 0.1916, 0.25, 0.7259], [\"Cr\", \"4c\", 0.3688, 0.25, 0.9306], [\"C\", \"4c\", 0.0914, 0.25, 0.2956], [\"C\", \"4c\", 0.2391, 0.25, 0.5476]]}", "Neighbours: Cr1 has 5 C (4 at 2.02 to 2.31 and 1 at 2.61 Å) and 11 Cr at 2.53 to 2.78 Å. Cr2 has 5 C (2 at 1.99, 1 at 2.05 and 2 at 2.09 Å) and 10 Cr at 2.51 to 2.79 Å. Cr3 has 5 C (2 at 2.01, 1 at 2.04 and 2 at 2.08 Å) and 9 Cr at 2.51 to 2.78 Å. C1 has 8 Cr (7 at 1.99 to 2.31 and 1 at 2.61 Å). C2 has 7 Cr at 2.01 to 2.22 Å.", "PET-OMATPES | r²SCAN | Pnma | 8.64 | −0.130 | −42 | −42", "PET-OMat | PBE | Pnma | 8.74 | −0.118 | −4 | −23", "MACE-MPA-0 | PBE | Pnma | 8.56 | −0.109 | −19 | −34", "Each potential's energies are on its own scale. It relaxed the elements too, and the listed phases that were likeliest to compete: 2 compounds of other formulas and one other structure of this formula. In PET-OMATPES the energy above these competing phases is −42 meV per atom, which is the height above the mixture.", "PET-MAD is left out, since it learned from calculations without spin. Given the above, the following numbers count as no result, and can be far off. PET-MAD gave a volume of 8.66 Å³ per atom, a formation energy of −0.124 eV per atom, a height of −35 meV per atom above the lowest mixture and a height of −30 meV per atom above the formula's lowest other listed structure.", "In each potential, the lowest mixture is 86% Cr₇C₃ (from OQMD, space group Pnma) and 14% elemental C (space group P6_3/mmc), by atoms. In each potential, the formula's lowest other listed structure is Cr₃C₂ (from the Materials Project, space group Cmcm).", "Relaxing the crystal took 15 steps in PET-OMATPES (from PET-OMat's result), 12 steps in PET-OMat and 16 steps in MACE-MPA-0."]}, "run_times": {"this_calculation": ["The learned potentials MACE-MPA-0, PET-MAD, PET-OMat and PET-OMATPES, relaxation in each, 8 runs: from 23 s (1 atom) to 60 s (40 atoms) on 4 vCPUs (AMD EPYC), summing to 4.1 min."]}}